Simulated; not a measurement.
{"formula": "RbAuO2", "space_group": "Cmcm", "property": "Bader charges", "method": {"name": "r²SCAN, with Bader's analysis of the density", "program": "our DFT code", "known_error": "In our tests on over 100 crystals, our DFT code's and VASP's mean charges of an element differed by 0.01 e in the median, and by about 0.3 e at most, in perchlorates, where our DFT code's match a calculation with all the electrons."}, "notes": ["A Bader charge is not an oxidation state: in a salt it's usually smaller, and in an alloy it also counts how the atoms share the space.", "Our own script averages the atoms' charges, and gives any maximum of the density on a bond between two like atoms of a non-metal or metalloid to those atoms.", "The values leave out spin–orbit coupling.", "The remaining notes are on the crystal's structure and ground state.", "In our tests on compounds of Rh, Ir, Pd, Pt or Au with oxygen or a halogen, the gap in r²SCAN was typically 30 to 50% narrower than HSE06's, which may itself be too wide."], "structure": {"cell": {"a": 4.674, "b": 12.279, "c": 6.034}, "sites": [["Rb", "4c", 0, 0.2, 0.25], ["Au", "4c", 0, 0.4975, 0.25], ["O", "8f", 0, 0.3921, -0.0048]], "relaxed_in": "r²SCAN", "starting_structure": "a measured one from the Crystallography Open Database"}, "values": {"mean_charges_e": {"Rb": 0.87, "Au": 1.07, "O": -0.97}, "mean_basin_volumes_Å3": {"Rb": 26.9, "Au": 23.2, "O": 16.0}}, "ground_state": {"method": "r²SCAN", "program": "our DFT code", "energy_above_hull_meV_per_atom": 0, "magnetic_order": "none"}, "notes_on_the_results": {"notes": ["The basins leave out 5% of the cell, where the density is under 0.001 electrons per bohr³."]}, "run_times": {"this_property": ["Our DFT code, r²SCAN single point with Bader charges (8 atoms, 216 k-points): 13 s on 4 vCPUs (AMD EPYC)."]}}